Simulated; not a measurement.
{"formula": "LaMn4Am3O12", "space_group": "Pm", "property": "band gap", "method": {"name": "HSE06, without phonons or spin–orbit coupling", "program": "our DFT code", "known_error": "We have no test on such magnets, and in our tests on four magnetic dioxides of actinides HSE06 missed the measured gap by 0.3 eV on average."}, "notes": ["With americium this gap may depend on the code: in our one test, of its diiodide, VASP's was 0.4 eV narrower than our DFT code's.", "HSE06 can hold up moments and open a false gap in a compound that is really a metal, as many with one d electron or a mixed valence are.", "HSE06 with spin–orbit coupling isn't set up here for magnets.", "Spin–orbit coupling, which is left out, splits a partly filled f shell, and may change this gap markedly.", "The remaining notes are on the crystal's structure and ground state.", "Nearly all the compounds of Am from which the hull is built are copies of like elements' compounds, so a missing competing phase is likelier than usual.", "A partly filled 5f shell has several states in r²SCAN, and a calculation can end in one that is up to 0.1 eV per atom above the lowest, with another gap and another ranking of the magnetic orders. In our tests against measurement, r²SCAN bound trivalent americium too weakly, by about 0.8 eV for each Am atom, and tetravalent by 0.4. So it can make americium divalent where it really isn't.", "The ground state's moments on americium are the spins alone, without the orbital moments that spin–orbit coupling brings. In trivalent americium, the usual kind, the orbital moment cancels the spin, so americium may really have no moment.", "r²SCAN puts the filled 5f levels of americium too high and the empty ones too low, which can close a gap, and then makes its magnetic order unreliable.", "r²SCAN+U can choose the wrong magnetic order, or give one to a crystal that really has none."], "caution": "The crystal's structure or ground state is in some doubt; see the notes after the results.", "structure": {"cell": {"a": 5.441, "b": 7.599, "c": 5.837, "beta": 90.32}, "sites": [["La", "1a", 0.002, 0, -0.001], ["Mn", "2c", 0.0127, 0.2511, 0.5591], ["Mn", "2c", 0.5129, 0.2526, 0.0615], ["Am", "1a", 0.5201, 0, 0.4962], ["Am", "1b", 0.0209, 0.5, 0.1249], ["Am", "1b", 0.5059, 0.5, 0.6238], ["O", "1a", 0.1002, 0, 0.58], ["O", "1a", 0.4388, 0, 0.0824], ["O", "1b", 0.6026, 0.5, 0.0326], ["O", "1b", 0.927, 0.5, 0.5362], ["O", "2c", 0.2211, 0.2944, 0.8841], ["O", "2c", 0.3053, 0.2907, 0.3836], ["O", "2c", 0.7196, 0.2096, 0.7339], ["O", "2c", 0.8033, 0.2147, 0.2416]], "relaxed_in": "r²SCAN+U (U = 1.7 eV on Mn)", "starting_structure": "a guess, made by putting other elements into another crystal's structure, with its cell estimated from like compounds, by learned potentials and a fit to DFT's volumes"}, "values": {"band_gap_eV": 1.58, "gap_type": "direct", "valence_top_at": "Γ", "conduction_bottom_at": "Γ", "least_direct_gap_eV": 1.58, "band_gap_with_spin_orbit_eV": null, "sizes_of_the_largest_moments_within_atomic_spheres_μB": {"Am": 5.43, "Mn": 3.33}}, "ground_state": {"method": "r²SCAN+U", "program": "our DFT code", "energy_above_hull_meV_per_atom": 15, "band_gap_eV": 0.0, "band_gap_with_spin_orbit_eV": 0.0, "magnetic_order": "ferrimagnetic", "kind_of_order_is_decided_in_this_method": false}, "notes_on_the_results": {"notes": ["Both edges belong to the minority spin.", "The structure was relaxed as a metal's, since r²SCAN+U leaves it no gap.", "The remaining notes are on the crystal's structure and ground state.", "The crystal comes out as a metal with its U, which suits insulators: a U favours moments, and an order of charges or orbitals that would open a gap can be missed.", "Spin–orbit coupling takes the ground state's density of states at the Fermi level from 0.05 to 0.25 per eV per atom."]}, "run_times": {"this_property": ["Our DFT code, HSE06 single point, 2 runs (20 atoms, 64 k-points, spin-polarised): 14 to 20 min each on 16 vCPUs (Intel Xeon).", "Our DFT code, PBEsol+U single point, 2 runs (20 atoms, 12 k-points, spin-polarised): 43 to 68 s each on 4 vCPUs (Intel Xeon).", "Our DFT code, PBEsol+U search for the lowest filling of the orbitals (20 atoms, 12 k-points, spin-polarised, light settings): 2.5 min on 4 vCPUs (Intel Xeon).", "Our DFT code, HSE06 single point with band energies (20 atoms, 64 k-points, bands at 5 k-points, spin-polarised): 20 min on 16 vCPUs (Intel Xeon).", "Together these used 15 vCPU-hours."]}}